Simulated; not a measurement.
{"series": "BHCl2*, on the clean faces of conductors", "what_changes": "the face", "about": "These values are gathered from the members' own records, and the series may have further members that aren't given here. A pair of members is compared in the methods that have both. The methods disagree on it if two put it in opposite orders, each by more than any stated margin, and it's otherwise too close to tell if one is within that margin. Signs are counted likewise. A percentage is null where the mean size is within the margin. Agreement between methods doesn't show that they're right.", "quantities": [{"quantity": "the energy of BHCl2(g) → BHCl2*, in eV", "methods_and_checks": ["Plane-wave PAW DFT. rev-vdW-DF2 made the structures and vibrations, from starts that learned potentials proposed, and r²SCAN+rVV10, optB88-vdW and RPBE are single points on those structures. optB88-vdW is close kin to rev-vdW-DF2, so their agreement shows little, and RPBE has no dispersion, so it binds large fragments too weakly. A star marks what is adsorbed. Each fragment is alone in its cell on a clean face, where a film that grows is crowded and rough. Energies are electronic, with no zero-point energy unless they say so. Against 9 binding energies of H, O and small molecules on Ru, Rh and Ir, derived from measurements, the mean absolute error was 0.33 eV (29% of the mean size) in rev-vdW-DF2, 0.49 (43%) in r²SCAN+rVV10, 0.33 (29%) in optB88-vdW and 0.29 (25%) in RPBE. In rev-vdW-DF2, all of them were too strong. RPBE's error is mostly that of NH₃ and two alkanes, which it binds too weakly or not at all. In rev-vdW-DF2, 7 differences between them of over 0.2 eV (0.61 on average) were 25% off, and 100% had the right sign. So rev-vdW-DF2 missed our pass mark (0.2 eV and 25%, with differences under 50% off and 85% right in sign). Trends between faces are barely tested. No measured case had a halogen, a precursor or a large ligand, or was on Mo or a compound."], "members": [{"member": "Co(0001)", "rev-vdW-DF2": -1.66, "r²SCAN+rVV10": -1.89, "optB88-vdW": -1.55, "RPBE": -0.55}, {"member": "Cu(111)", "rev-vdW-DF2": -0.67, "r²SCAN+rVV10": -1.06, "optB88-vdW": -0.62, "RPBE": 0.27}, {"member": "Ir(111)", "note": "In DFT 1 of its 3 starts didn't stay whole, and the lowest of those became BCl2* + H*, so this minimum may be a high and short-lived one, whose energy is no guide to how strongly the face binds it.", "rev-vdW-DF2": -1.3, "r²SCAN+rVV10": -1.61, "optB88-vdW": -1.25, "RPBE": -0.16}, {"member": "Mo(110)", "rev-vdW-DF2": -2.41, "r²SCAN+rVV10": -2.64, "optB88-vdW": -2.32, "RPBE": -1.43}, {"member": "Mo(111)", "rev-vdW-DF2": -2.5, "r²SCAN+rVV10": -2.79, "optB88-vdW": -2.5, "RPBE": -1.64}, {"member": "Mo(321)", "note": "In DFT 2 of its 5 starts didn't stay whole, and the lowest of those became BHCl* + Cl*, so this minimum may be a high and short-lived one, whose energy is no guide to how strongly the face binds it.", "rev-vdW-DF2": -2.51, "r²SCAN+rVV10": -2.79, "optB88-vdW": -2.4, "RPBE": -1.42}, {"member": "Ni(111)", "rev-vdW-DF2": -1.52, "r²SCAN+rVV10": -1.91, "optB88-vdW": -1.43, "RPBE": -0.44}, {"member": "Rh(100)", "rev-vdW-DF2": -1.95, "r²SCAN+rVV10": -2.33, "optB88-vdW": -1.86, "RPBE": -0.92}, {"member": "Rh(111)", "rev-vdW-DF2": -1.77, "r²SCAN+rVV10": -2.18, "optB88-vdW": -1.62, "RPBE": -0.66}, {"member": "Rh(211)", "note": "In DFT 1 of its 5 starts didn't stay whole, and the lowest of those became BCl* + Cl* + H*, so this minimum may be a high and short-lived one, whose energy is no guide to how strongly the face binds it.", "rev-vdW-DF2": -2.07, "r²SCAN+rVV10": -2.43, "optB88-vdW": -1.96, "RPBE": -1.1}, {"member": "Ru(0001)", "rev-vdW-DF2": -2.15, "r²SCAN+rVV10": -2.53, "optB88-vdW": -1.99, "RPBE": -1.05}, {"member": "W(110)", "rev-vdW-DF2": -2.47, "r²SCAN+rVV10": -2.79, "optB88-vdW": -2.34, "RPBE": -1.49}], "agreement": {"margin": 0.05, "all methods but RPBE": {"on_each_member's_sign": {"agree": 12, "disagree": 0}, "on_each_pair's_order": {"agree": 60, "disagree": 0, "too_close_to_tell": 6}}, "all methods": {"on_each_member's_sign": {"agree": 11, "disagree": 1}, "on_each_pair's_order": {"agree": 59, "disagree": 1, "too_close_to_tell": 6}}, "r²SCAN+rVV10 against rev-vdW-DF2": {"on_each_member's_sign": {"agree": 12, "disagree": 0}, "on_each_pair's_order": {"agree": 62, "disagree": 0, "too_close_to_tell": 4}, "mean_difference": -0.331, "mean_absolute_difference_as_percent_of_the_mean_size": 17.3, "mean_absolute_difference_in_changes_between_members_as_percent_of_their_mean_size": 11.5}, "optB88-vdW against rev-vdW-DF2": {"on_each_member's_sign": {"agree": 12, "disagree": 0}, "on_each_pair's_order": {"agree": 61, "disagree": 0, "too_close_to_tell": 5}, "mean_difference": 0.095, "mean_absolute_difference_as_percent_of_the_mean_size": 5.0, "mean_absolute_difference_in_changes_between_members_as_percent_of_their_mean_size": 8.0}, "RPBE against rev-vdW-DF2": {"on_each_member's_sign": {"agree": 11, "disagree": 1}, "on_each_pair's_order": {"agree": 61, "disagree": 0, "too_close_to_tell": 5}, "mean_difference": 1.03, "mean_absolute_difference_as_percent_of_the_mean_size": 53.9, "mean_absolute_difference_in_changes_between_members_as_percent_of_their_mean_size": 15.4}}}]}